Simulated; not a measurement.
{"formula": "Na3POS3", "space_group": "Cmc2_1", "property": "spin–orbit splittings at the band edges", "method": {"name": "r²SCAN with spin–orbit coupling", "program": "dft", "known_error": "In our tests on 11 semiconductors with no atom heavier than tellurium, r²SCAN's split-off energies were typically 5% under the measured ones (in Carrier and Wei, arXiv:cond-mat/0403409), while its gaps are usually too narrow, and its spin splittings have had only one test against measurement (Sakano et al., arXiv:1205.3005)."}, "notes": ["The bands, and so the gap, were made self-consistent with spin–orbit coupling, with no atom moved.", "The remaining notes are on the crystal's structure and ground state.", "The gap in r²SCAN is typically 20 to 30% too narrow, by our tests."], "structure": {"cell": {"a": 9.51, "b": 11.568, "c": 5.89}, "sites": [["Na", "4a", 0, 0.1293, 0], ["Na", "8b", 0.202, 0.3825, 0.0459], ["P", "4a", 0, 0.2942, 0.4355], ["O", "4a", 0, 0.3033, 0.1765], ["S", "4a", 0, 0.1199, 0.5208], ["S", "8b", 0.1792, 0.3674, 0.5626]], "relaxed_in": "r²SCAN", "starting_structure": "a measured one from the Crystallography Open Database"}, "values": {"r²SCAN_gap_without_the_coupling_eV": 3.42, "r²SCAN_gap_with_the_coupling_eV": 3.42, "valence_top_at": "Γ", "conduction_bottom_at": "Γ", "valence_spin_splitting_meV": 0, "valence_spin_splitting_coefficient_α_eV_Å": "under 0.05", "conduction_spin_splitting_meV": 0, "conduction_spin_splitting_coefficient_α_eV_Å": "under 0.05"}, "ground_state": {"method": "r²SCAN", "program": "dft", "energy_above_hull_meV_per_atom": 0, "magnetic_order": "none"}, "notes_on_the_results": {"notes": ["Without the coupling, neither edge is a threefold level that lies clear of the other bands, so no split-off energy is given.", "Spins at the valence edge: the band's two branches lie within 1 meV of each other. Near Γ they have no splitting that is linear in k, or one with a coefficient under 0.05 eV Å. The fit gives about 0.027, which is too small to be resolved here.", "Spins at the conduction edge: the band's two branches lie within 1 meV of each other. Near Γ they have no splitting that is linear in k, or one with a coefficient under 0.05 eV Å. The fit gives about 0.006, which is too small to be resolved here."]}, "run_times": {"this_property": ["r²SCAN+SOC single point with band energies (16 atoms, 32 k-points, with a search for the band edges over many further k-points): 44 s on 16 vCPUs (AMD EPYC)."]}}